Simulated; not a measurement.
{"formula": "La3ZnGaSe7", "space_group": "P6_3", "property": "point defect", "of": {"defect": "Li on Zn's site"}, "method": {"name": "DD-RSH-CAM supercell at one k-point, with the atoms held where r²SCAN+rVV10 left them after a search in PBEsol, and corrected for its size", "program": "VASP 6.6.1, with our DFT code for the band gap and the permittivities, and pydefect 0.10.1 for the correction", "known_error": "Four deep acceptors' levels were 0.4 to 1.2 eV deeper than measured."}, "notes": ["Charges from +1 to −1 were calculated, in a supercell of 48 atoms whose images lie 10.6 Å apart. There, at one mean-value k-point, away from Γ, VASP relaxed ten defect structures with PBEsol, and then, with r²SCAN+rVV10, the best at each charge that the defect held. A relaxation stops, often at its first step in the second functional, once it is predicted to gain under 4 meV more in the first or 8 meV in the second, and that gain is counted. One that runs out of steps may have up to 50 meV left. The size correction (after Kumagai and Oba) uses a static permittivity of 15.5 to 16.6 by axis.", "VASP then ran DD-RSH-CAM on four of the defect's structures and on the perfect cell, with the atoms held. Those are the states that were stable in r²SCAN or might become so, and the hybrid hasn't tested any other charge. The valence-band top is the perfect cell's highest level, moved by r²SCAN's step from its k-point to the true top, and the gap of 2.7 eV is DD-RSH-CAM's by our DFT code. DD-RSH-CAM's share of exact exchange falls from 100% at short range to 13% at long range, which is the inverse of the crystal's electronic permittivity, and is half way between at 0.4 Å.", "Only the nearest neighbours are listed, so longer bonds may be left out.", "A shallow level's depth isn't the hybrid's own, since the model takes its mass and permittivity from the study in r²SCAN.", "The remaining notes are on the crystal's structure and ground state.", "The gap in r²SCAN+rVV10 is typically 20 to 30% too narrow, by our tests."], "caution": "Some of these results are doubtful; see the notes after them.", "values": {"host_band_gap_eV": 2.69, "stable_charges": [0, -1], "transition_levels": [{"charges": "0/-1", "above_valence_band_eV": 0.03, "below_conduction_band_eV": 2.66, "kind": "shallow acceptor"}]}, "structure": {"cell": {"a": 10.616, "c": 6.366}, "sites": [["La", "6c", 0.1458, 0.3744, 0], ["Zn", "2a", 0, 0, 0.4359], ["Ga", "2b", "1/3", "2/3", 0.5872], ["Se", "2b", "1/3", "2/3", 0.2146], ["Se", "6c", 0.0934, 0.5736, 0.7328], ["Se", "6c", 0.1007, 0.2547, 0.4677]], "relaxed_in": "r²SCAN+rVV10", "starting_structure": "a guess, made by putting other elements into another crystal's structure, and relaxing or resizing it with learned potentials"}, "ground_state": {"method": "r²SCAN+rVV10", "program": "our DFT code", "energy_above_hull_meV_per_atom": 0, "magnetic_order": "none"}, "notes_on_the_results": {"notes": ["As the Fermi level rises through the gap, the defect's charge goes from 0 to −1. (0/−1) is shallow: no deeper state of its hole was found, and a hydrogen-like model with a calculated band mass of 0.59 free-electron masses binds it by roughly 0.032 eV. No positive state was found to be stable in the gap (though the crossing (+1/−1) lies only 0.07 eV inside the valence band).", "Counting from the valence-band top, the study from r²SCAN+rVV10's energies, in HSE06's gap of 2.5 eV, has (0/−1) shallow, about 0.032 eV from the valence-band top by a hydrogen-like model.", "At a charge of −1, it has 3 Se at 2.46 to 2.49 Å and 1 Zn at 2.88 Å, where Zn had 3 Se at 2.37 Å, and lies 0.6 Å off the site.", "Much of the conduction-band bottom lies on La, whose 4f levels r²SCAN+rVV10 misplaces, so the defect's levels are less sure than usual.", "These further numbers aren't settled. Another state at a charge of 0 isn't counted, since some of the charge is in a band. If it is counted, then by DD-RSH-CAM's own states, at +1, 0 and −1, (0/−1) lies 0.17 eV above the valence-band top. The energy of so spread a hole depends on the cell. At its one k-point, the perfect crystal's highest filled level lies 0.19 eV below the valence-band top, and the hole gains up to 0.23 eV by exchange with itself."]}, "run_times": {"this_property": ["Our DFT code, r²SCAN DFPT permittivity and Born charges with their ground state (24 atoms, 45 k-points, further k-points of its own for the field's response): 2.9 min on 16 vCPUs (Intel Xeon).", "Our DFT code, RPA@r²SCAN dielectric matrix at one q-point with its ground state (24 atoms, 2 k-points, 2,592 empty bands, 100 eV screening cutoff): 2.5 min on 16 vCPUs (Intel Xeon).", "Our DFT code, DD-RSH-CAM single point (24 atoms, 36 k-points): 7.3 min on 32 vCPUs (Intel Xeon).", "Our DFT code, DD-RSH-CAM's screened stand-in single point with band energies (24 atoms, 36 k-points, bands at 3 k-points): 7.6 min on 32 vCPUs (Intel Xeon).", "Our DFT code, r²SCAN single point (24 atoms, 36 k-points): 31 s on 4 vCPUs (AMD EPYC).", "Our DFT code, r²SCAN single point (24 atoms, 96 k-points): 16 s on 16 vCPUs (AMD EPYC).", "Our DFT code, r²SCAN single point with band energies, 2 runs (24 atoms, 36 k-points): 29 s (bands at 37 k-points) and 53 s (bands at 55 k-points) on 16 vCPUs (AMD EPYC).", "Our DFT code, r²SCAN single point with band energies, 2 runs (24 atoms): 40 s (36 k-points, bands at 6 k-points) and 63 s (45 k-points, bands at 4 k-points) on 4 vCPUs.", "Our DFT code, HSE06 single point with band energies (24 atoms, 36 k-points, bands at 3 k-points): 8.3 min on 32 vCPUs (Intel Xeon).", "Our DFT code, r²SCAN DFPT Γ-point phonons, permittivity and Born charges with their ground state (24 atoms, 45 k-points, further k-points of its own for the field's response): 7.8 min on 16 vCPUs (Intel Xeon).", "pydefect, finite-size charge corrections, 18 runs: 2 to 3 s each on 4 vCPUs, summing to 41 s.", "Its runs, timed or not, include those on the perfect crystal, and the semilocal search for the defect's structures."]}}